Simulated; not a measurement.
{"formula": "NaCa3Sb2H", "space_group": "Immm", "property": "Mössbauer parameters", "of": {"nucleus": "121Sb"}, "method": {"name": "r²SCAN+rVV10", "program": "dft", "known_error": "In our tests its isomer shifts missed 16 measured ones by 0.5 mm/s on average, and its quadrupole couplings missed 83 measured ones of various elements, three of them Sb's, by 10% in the median."}, "notes": ["The parameters are for atoms at rest. Velocities are for the γ ray of 37.13 keV. The coupling is eQVzz, for the ground level's tabulated quadrupole moment Q of −543 mb (Stone, IAEA, INDC(NDS)-0833, 2021).", "The isomer shift is against InSb, from the density at the nucleus by a straight line that is fitted to the measured shifts of 16 sites. In our tests that line put InSb itself at +0.47 mm/s, and not at zero. How well it ranks similar crystals hasn't been tested.", "Spin–orbit coupling is left out, which can move the gradients at and beside Sb. In our tests it moved some heavy elements' by next to nothing, and Bi's in Bi₂Se₃ by over half.", "The remaining notes are on the crystal's structure and ground state.", "The gap in r²SCAN+rVV10 is typically 20 to 30% too narrow, by our tests."], "structure": {"cell": {"a": 4.527, "b": 4.672, "c": 16.687}, "sites": [["Na", "2a", 0, 0, 0], ["Ca", "2c", 0.5, 0.5, 0], ["Ca", "4j", 0.5, 0, 0.174], ["Sb", "4j", 0.5, 0, 0.3636], ["H", "2b", 0, 0.5, 0.5]], "relaxed_in": "r²SCAN+rVV10", "starting_structure": "a calculated one from the Alexandria database"}, "values": {"sites": {"Sb": {"isomer_shift_mm_per_s": 1.71, "quadrupole_coupling_mm_per_s": -1.21, "Vzz_1e21_V_per_m2": 2.76, "asymmetry": 0.16, "Vzz_axis": "along b"}}}, "ground_state": {"method": "r²SCAN+rVV10", "program": "dft", "energy_above_hull_meV_per_atom": 3, "magnetic_order": "none"}, "notes_on_the_results": {"notes": ["By Löwdin's projections, Sb's valence shell holds 1.58 s and 4.39 p electrons, of which the p orbital along the axis of Vzz holds 1.46 electrons, and the two across it 1.46 each on average. These counts move charge from anions to cations, so they compare only between sites with like neighbours, and to about 0.03 electron. In our tests an imbalance of under 0.2 electron followed the gradient poorly. In a few test crystals an s electron was worth about −19 mm/s of shift, and a p electron +1."]}, "run_times": {"this_property": ["r²SCAN+rVV10 single point with electric field gradients (7 atoms, 240 k-points): 22 s on 4 vCPUs (Intel Xeon).", "r²SCAN+rVV10 single point (7 atoms, 240 k-points): 32 s on 4 vCPUs (Intel Xeon).", "Together these used 3.6 vCPU-minutes."]}}